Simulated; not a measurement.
{"formula": "KAsSeS", "space_group": "Cc", "property": "band gap", "method": {"name": "HSE06, without phonons or spin–orbit coupling, but for the values that name the coupling", "program": "dft", "known_error": "In our tests on 150 semiconductors to which it gave 1 to 4 eV, HSE06 missed the measured gap by 0.3 eV on average, and was up to about 1 eV too narrow in ionic ones."}, "notes": ["Coordinates of k are in the reciprocal axes of the conventional cell."], "caution": "The crystal's structure or ground state is in some doubt; see the notes after the results.", "values": {"band_gap_eV": 2.27, "gap_type": "direct", "valence_top_at": "zone-boundary point k = (0.5, 0.5, 0)", "conduction_bottom_at": "zone-boundary point k = (0.5, 0.5, 0)", "least_direct_gap_eV": 2.27, "band_gap_with_spin_orbit_eV": 2.24}, "structure": {"cell": {"a": 12.925, "b": 6.184, "c": 6.066, "beta": 106.03}, "sites": [["K", "4a", 0, 0.2374, 0], ["As", "4a", 0.2282, 0.2895, 0.651], ["Se", "4a", 0.2709, 0.3328, 0.0742], ["S", "4a", 0.0555, 0.2649, 0.5334]], "relaxed_in": "r²SCAN+rVV10", "starting_structure": "a calculated one, made by putting other elements into a structure from the Materials Project or the Crystallography Open Database and relaxing it with the learned potential PET-OMat"}, "ground_state": {"method": "r²SCAN+rVV10", "program": "dft", "energy_above_hull_meV_per_atom": 7, "band_gap_eV": 1.75, "magnetic_order": "none"}, "notes_on_the_results": {"notes": ["The gap with spin–orbit coupling is HSE06's, less the 0.03 eV that the coupling takes from the gap in r²SCAN on this structure.", "The remaining notes are on the crystal's structure and ground state.", "The crystal's relaxation moved far from the starting structure."]}, "run_times": {"this_property": ["HSE06 single point with band energies (8 atoms, 48 k-points, bands at 4 k-points): 37 s on 16 vCPUs (Intel Xeon).", "r²SCAN single point, 2 runs (8 atoms): 8 s (48 k-points) and 22 s (180 k-points) on 4 vCPUs (Intel Xeon).", "r²SCAN single point with band energies, 3 runs (8 atoms, 48 k-points): from 18 s (bands at 15 k-points) to 26 s (bands at 94 k-points) on 4 vCPUs (Intel Xeon), summing to 69 s.", "r²SCAN+SOC single point with band energies (8 atoms, 48 k-points, with a search for the band edges over many further k-points): 40 s on 16 vCPUs (Intel Xeon).", "Together these used 27 vCPU-minutes.", "Of these, the runs added for a study of the band edges with spin–orbit coupling (methods run: r²SCAN, r²SCAN+SOC) used 17 vCPU-minutes.", "A calculation may also rest on runs that weren't added for it."]}}